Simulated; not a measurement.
{"formula": "Sr2MgMoO6", "space_group": "I4/m", "property": "Seebeck coefficient against doping and temperature", "of": {"carriers": "electrons"}, "method": {"name": "Boltzmann equation at a constant relaxation time, on HSE06's bands with spin–orbit coupling, as our own script fitted them to its levels and r²SCAN's", "program": "The DFT code and BoltzTraP2 26.3.1"}, "notes": ["BoltzTraP2 interpolated the bands from 218 k-points that symmetry leaves distinct, and misses further points near the edges by about 1 meV.", "Each mass is that of one parabolic band with as many electrons and the same conductivity or Seebeck coefficient.", "The values without an axis are for grains of all orientations side by side.", "While one sign of carrier conducts, the coefficient depends on how the relaxation time changes with energy, and not on its length. The second set of values has scattering in proportion to the density of states, which in doped crystals missed measurements by more, nearly always falling short, and sometimes had the wrong sign.", "Doping only moves the Fermi level in the static crystal's bands, which is crude at 10²¹ per cm³. Phonon drag and polarons are left out, and whether the crystal can be so doped or so heated isn't calculated.", "The remaining notes are on the crystal's structure and ground state.", "A measured crystal that otherwise matches it is reported with a distortion to a lower symmetry, which the calculated one lacks.", "The gap in r²SCAN is typically 20 to 30% too narrow, by our tests."], "caution": "Some of these results are doubtful; see the notes after them.", "values": {"net_doping_per_cm3": [1e+18, 1e+19, 1e+20, 1e+21], "seebeck_coefficient_microvolt_per_K": {"300 K": [-628, -431, -241, -97], "600 K": [-735, -537, -341, -162], "900 K": [-786, -588, -390, -200]}, "seebeck_coefficient_with_scattering_by_density_of_states_microvolt_per_K": {"300 K": [-556, -359, -173, -44], "600 K": [-658, -460, -266, -98], "900 K": [-718, -519, -323, -139]}, "seebeck_coefficient_by_axis_microvolt_per_K": {"a": {"300 K": [-634, -437, -248, -102], "600 K": [-742, -544, -348, -167], "900 K": [-792, -594, -396, -204]}, "c": {"300 K": [-621, -424, -234, -91], "600 K": [-726, -528, -332, -154], "900 K": [-778, -580, -383, -193]}}, "conductivity_over_relaxation_time_1e18_per_ohm_m_s": {"300 K": [0.023, 0.23, 2.2, 20], "600 K": [0.02, 0.2, 2.0, 18], "900 K": [0.017, 0.17, 1.7, 15]}, "conductivity_over_relaxation_time_by_axis_1e18_per_ohm_m_s": {"a": {"300 K": [0.018, 0.18, 1.8, 17], "600 K": [0.017, 0.17, 1.7, 16], "900 K": [0.015, 0.15, 1.5, 14]}, "c": {"300 K": [0.032, 0.32, 3.1, 26], "600 K": [0.026, 0.26, 2.6, 23], "900 K": [0.021, 0.21, 2.1, 19]}}, "fermi_level_above_the_conduction_band_bottom_eV": {"300 K": [-0.12, -0.06, 0.0, 0.11], "600 K": [-0.31, -0.19, -0.07, 0.08], "900 K": [-0.52, -0.34, -0.16, 0.04]}, "conductivity_mass_in_electron_masses": {"300 K": [1.2, 1.2, 1.3, 1.4], "600 K": [1.4, 1.4, 1.4, 1.6], "900 K": [1.7, 1.7, 1.7, 1.8]}, "seebeck_mass_in_electron_masses": {"300 K": [2.8, 2.8, 2.9, 3.5], "600 K": [3.2, 3.2, 3.3, 3.4], "900 K": [3.2, 3.2, 3.2, 3.2]}, "highest_power_factor_over_relaxation_time_1e10_W_per_m_K2_s": {"300 K": 19, "600 K": 47, "900 K": 62}, "doping_at_that_power_factor_per_cm3": {"300 K": 8e+20, "600 K": 1e+21, "900 K": 1e+21}, "seebeck_coefficient_at_that_power_factor_microvolt_per_K": {"300 K": -108, "600 K": -162, "900 K": -200}, "gap_of_these_bands_eV": 3.54}, "structure": {"cell": {"a": 5.559, "c": 7.96}, "sites": [["Sr", "4d", 0, 0.5, 0.25], ["Mg", "2a", 0, 0, 0], ["Mo", "2b", 0, 0, 0.5], ["O", "4e", 0, 0, 0.259], ["O", "8h", 0.2239, 0.2946, 0]], "relaxed_in": "r²SCAN", "starting_structure": "a calculated one from the Materials Project"}, "ground_state": {"method": "r²SCAN", "program": "dft", "energy_above_hull_meV_per_atom": 0, "magnetic_order": "none"}, "notes_on_the_results": {"notes": ["The bands are r²SCAN's, corrected by a fit to HSE06's own levels at 44 k-points. Near the edges the fit misses a point that is left out of it by about 1 meV, on average.", "The bands have a gap of 3.54 eV, against a gap of 2.57 eV in r²SCAN with spin–orbit coupling.", "Within 0.3 eV of their bottom, the conduction bands have minima at the zone-boundary point k = (0.5, 0.5, 0) (2 valleys), at the zone-boundary point k = (0, 0, 1) (one valley, 0.06 eV higher) and at Γ (one valley, 0.20 eV higher). Here k is in the reciprocal axes of the conventional cell. Valleys with a barrier of under 15 meV between them count as one.", "The highest power factor is sought among the dopings of 10¹⁷ to 10²¹ per cm³ that give the coefficient the carriers' own sign, and leave the Fermi level within 0.5 eV of the gap. At 600 and 900 K it is still rising at one of those limits."], "on_the_method": {"known_error": "In our only tests with gaps over 1 eV in r²SCAN, on three oxides and TiCoSb, whose gaps reach 2.2 eV, it fell short of all 14 measured coefficients, typically by a third."}}, "run_times": {"this_property": ["r²SCAN+SOC single point with band energies, 3 runs (10 atoms, 4×4×4 k-mesh): from 12 s (bands at 48 k-points) to 16 s (bands at 100 k-points) on 16 vCPUs (AMD EPYC), summing to 44 s.", "r²SCAN+SOC single point with band energies, 2 runs (10 atoms, 4×4×4 k-mesh): 13 s (bands at 14 k-points) and 13 s (bands at 5 k-points) on 4 vCPUs (AMD EPYC).", "Gaussian-process model of a hybrid's correction to the bands, 3 runs: 1 to 2 s each on 4 vCPUs, summing to 4 s.", "HSE06+SOC single point with band energies, 2 runs (10 atoms, 4×4×4 k-mesh, light settings): 72 s (bands at 12 k-points) and 76 s (bands at 18 k-points) on 16 vCPUs (AMD EPYC).", "BoltzTraP2, band interpolation and Boltzmann transport (10 atoms, 12 bands, 218 irreducible k-points): 10 s on 4 vCPUs (AMD EPYC).", "BoltzTraP2, band interpolation and search for valleys (10 atoms, 12 bands, 218 irreducible k-points): 4 s on 4 vCPUs (AMD EPYC).", "Together these used 54 vCPU-minutes."]}}